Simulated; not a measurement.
{"formula": "Ge", "space_group": "Fd-3m", "property": "a dopant's or impurity's charge states, levels and formation energy", "of": {"defect": "interstitial Mo"}, "series": ["Guests between the atoms in Ge (Fd-3m)", "Mo between the atoms in different crystals"], "results": {"r²SCAN": {"method": {"name": "r²SCAN supercell at one k-point, searched from several starting structures in PBEsol, corrected for its size, and set against HSE06's band edges, with the energies of the states that are stable or nearly so from a larger supercell of 128 atoms at four k-points", "program": "VASP 6.6.1 for the supercells and the alignment of the band edges, and our DFT code for the host's permittivities, gap in HSE06 and competing phases, with our own scripts for the search, the relaxations and the size correction", "known_error": "As it's run here, against 10 measured levels of interstitials (all in Si or Ge), this method was 0.08 eV off on average, or 7% of the gap (18% at worst), where guessing mid-gap is 27% off. Any that it didn't find in the gap (2) count as at its edge. That passed our mark. As it's run here, against 33 measured levels of 4d and 5d metals on a site (21 in Si or Ge), this method was 0.18 eV off on average, or 14% of the gap (35% at worst), and mostly too high, where guessing mid-gap is 26% off. Any that it didn't find in the gap (5) count as at its edge. That passed our mark. For impurities of all sorts it missed our pass mark in Ge, since it lacked over a fifth of the levels and it often mistook the change from one guest to another: 29 levels were 24% of the gap off on average, and mostly too high. The tests of the method as it's run here weren't blind: the calculation, and our rules for which values count, were refined after results on those cases had been seen, though nothing was fitted to them. Formation energies were checked only for 8 interstitial 3d metals in Si, and were 0.43 eV (16%) from measured ones on average, and mostly too low.", "formation_energies": "They are VASP's, all lowered by 0.04 eV, which is our DFT code's difference from it on single points at a charge of 0, each with its own elements. That is because VASP's PAW files here are lighter."}, "values": {"host_band_gap_in_HSE06_eV": 0.76, "stable_charges": [1, 0], "transition_levels": [{"charges": "+1/0", "above_valence_band_eV": 0.32, "below_conduction_band_eV": 0.43}], "formation_energy_with_fermi_level_at_valence_band_top_eV": {"+3": 4.54, "+1": 4.06, "0": 4.38, "-1": 5.36}, "formation_energy_with_fermi_level_in_mid_gap_eV": 4.38, "growth_for_these_energies": {"favours_the_defect": "most", "chemical_potentials_from_elements_at_0_K_eV": {"Mo": -0.43}, "in_equilibrium_with": ["solid MoGe₂ from the Materials Project"]}, "unpaired_electrons": {"+1": 1, "0": null}, "capture_of_a_carrier": {"check_of_the_relaxation_energy": {"method": "r²SCAN in VASP, on its own structures, corrected for each cell's size", "in_the_first_supercell_at_one_k_point_eV": 0.08, "in_128_atoms_with_four_k_points_eV": 0.09}, "charge_before": 1, "captures": "electron", "zero_phonon_line_eV": 0.43, "relaxation_energy_eV": 0.08, "mean_phonon_energy_meV": 21, "huang_rhys_factor": 3.8, "classical_barrier_to_nonradiative_capture_eV": 0.38, "emission_peak_if_radiative_eV": 0.35, "emission_width_at_300_K_eV": 0.16}}, "bader_charges": {"method": "Bader's partition of r²SCAN's density in our DFT code, on VASP's structures and spins, in units of e. They are usually much smaller than formal charges.", "by_the_cell's_charge": {"+1": {"guest": 0.46, "nearest_neighbours": [{"element": "Ge", "count": 10, "mean_charge": -0.07, "in_the_perfect_crystal": 0.0}]}, "0": {"guest": 0.36, "nearest_neighbours": [{"element": "Ge", "count": 10, "mean_charge": -0.08, "in_the_perfect_crystal": 0.0}]}}}, "second_code": {"method": "Our DFT code repeated the stable states in r²SCAN as single points on VASP's structures and spins, with its own PAW files and its own energies of the elements. It then searched each for a lower electronic state, with the spin free and the atoms held. The structures, the band edges, any change in a larger supercell and any hydrogen-like estimate are taken from the first calculation, so those aren't checked.", "levels_above_valence_band": {"(+1/0)": {"VASP_eV": 0.32, "dft_eV": 0.33, "difference_as_percent_of_the_gap": 0.8}}, "formation_energy_from_the_elements_in_mid_gap": {"VASP_eV": 3.99, "dft_eV": 3.95, "difference_as_percent": -1.0}, "search_by_charge": {"+1": "It found no state more than 0.05 eV lower.", "0": "It found no state more than 0.05 eV lower."}}, "g0w0": {"method": "Our DFT code ran G₀W₀ from r²SCAN, without spin–orbit coupling, on the host's own cell, with a k-mesh of 4×4×4, and on the defect's closed shells, with the supercell's 54 sites and one k-point. A closed shell's quasiparticle gives the level with the atoms held, and our own code corrects that for the cell's size, taking its charge as a point. VASP's energy of the relaxation that follows is added where an electron leaves, and subtracted where one arrives. A level that takes several electrons at once is the mean of its steps. These levels weren't converged in the cell's size or checked against measurements, and a d or f level can depend strongly on the functional from which G₀W₀ starts.", "host's_gap_eV": 0.74, "levels": {"(+1/0)": {"r²SCAN's_level_as_percent_of_HSE06's_gap": 43, "G₀W₀'s_level_above_its_valence_band_eV": 0.37, "as_percent_of_its_gap": 50, "steps": [{"from_charge": 0, "to_charge": 1, "G₀W₀'s_level_with_the_atoms_held_eV": 0.37, "r²SCAN's_relaxation_energy_eV": 0.1, "change_in_a_larger_supercell_eV": -0.1}]}}}}, "HSE06": {"method": {"name": "HSE06 supercell at one k-point, with the atoms relaxed from where r²SCAN left them after a search in PBEsol, and corrected for its size, with r²SCAN's changes of energy in a larger supercell of 128 atoms at four k-points", "program": "Our DFT code, after the semilocal runs in VASP 6.6.1, with our own scripts for the search, the relaxations and the size correction", "known_error": "As it's run here, against 9 measured levels of interstitials (all in Si or Ge), this method was 0.13 eV off on average, or 12% of the gap (28% at worst), where guessing mid-gap is 26% off. Any that it didn't find in the gap (2) count as at its edge. That missed our pass mark, since it lacked over a fifth of the levels. It gave no value for 1 more. As it's run here, against 33 measured levels of 4d and 5d metals on a site (21 in Si or Ge), this method was 0.12 eV off on average, or 10% of the gap (32% at worst), and mostly too high, where guessing mid-gap is 26% off. Any that it didn't find in the gap (6) count as at its edge. That passed our mark. For impurities of all sorts it missed our pass mark in Ge, since it lacked over a fifth of the levels and it often mistook the change from one guest to another: 30 levels were 24% of the gap off on average, and mostly too high. The tests of the method as it's run here weren't blind: the calculation, and our rules for which values count, were refined after results on those cases had been seen, though nothing was fitted to them."}, "values": {"host_band_gap_eV": 0.76, "stable_charges": [1, 0], "transition_levels": [{"charges": "+1/0", "above_valence_band_eV": 0.34, "below_conduction_band_eV": 0.41}], "capture_of_a_carrier": {"check_of_the_relaxation_energy": {"method": "r²SCAN in VASP, on its own structures, corrected for each cell's size", "in_the_first_supercell_at_one_k_point_eV": 0.08, "in_128_atoms_with_four_k_points_eV": 0.09}, "charge_before": 1, "captures": "electron", "zero_phonon_line_eV": 0.41, "relaxation_energy_eV": 0.08, "mean_phonon_energy_meV": null, "huang_rhys_factor": null, "classical_barrier_to_nonradiative_capture_eV": null, "emission_peak_if_radiative_eV": 0.34, "emission_width_at_300_K_eV": 0.15}}}, "DD-RSH-CAM": {"method": {"name": "DD-RSH-CAM supercell at one k-point, with the atoms relaxed from where r²SCAN left them after a search in PBEsol, and corrected for its size, with r²SCAN's changes of energy in a larger supercell of 128 atoms at four k-points", "program": "Our DFT code, after the semilocal runs in VASP 6.6.1, with our own scripts for the search, the relaxations and the size correction", "known_error": "As it's run here, against 9 measured levels of interstitials (all in Si or Ge), this method was 0.23 eV off on average, or 20% of the gap (54% at worst), and mostly too high, where guessing mid-gap is 26% off. Any that it didn't find in the gap (2) count as at its edge. That missed our pass mark, since it lacked over a fifth of the levels. It gave no value for 1 more. As it's run here, against 31 measured levels of 4d and 5d metals on a site (21 in Si or Ge), this method was 0.17 eV off on average, or 13% of the gap (32% at worst), and mostly too high, where guessing mid-gap is 25% off. Any that it didn't find in the gap (6) count as at its edge. That passed our mark. It gave no value for 2 more. For impurities of all sorts it missed our pass mark in Ge, since it lacked over a fifth of the levels and it often mistook the change from one guest to another: 30 levels were 23% of the gap off on average, and mostly too high. The tests of the method as it's run here weren't blind: the calculation, and our rules for which values count, were refined after results on those cases had been seen, though nothing was fitted to them."}, "values": {"host_band_gap_eV": 0.71, "stable_charges": [1, 0], "transition_levels": [{"charges": "+1/0", "above_valence_band_eV": 0.27, "below_conduction_band_eV": 0.44}], "capture_of_a_carrier": {"check_of_the_relaxation_energy": {"method": "r²SCAN in VASP, on its own structures, corrected for each cell's size", "in_the_first_supercell_at_one_k_point_eV": 0.08, "in_128_atoms_with_four_k_points_eV": 0.09}, "charge_before": 1, "captures": "electron", "zero_phonon_line_eV": 0.44, "relaxation_energy_eV": 0.08, "mean_phonon_energy_meV": 21, "huang_rhys_factor": 3.9, "classical_barrier_to_nonradiative_capture_eV": 0.41, "emission_peak_if_radiative_eV": 0.36, "emission_width_at_300_K_eV": 0.16}}}}, "formation_energy_from_the_elements_in_mid_gap": {"about": "The guest comes from its element at 0 K, and any atom that it replaces returns to its own, so no compound limits their chemical potentials. The Fermi level is in the middle of HSE06's gap, and each method has its own lowest charge there. The elements have r²SCAN's structures and magnetic orders in each method, but for weak moments and moves worth under 0.05 eV, and any change that r²SCAN found in a larger supercell is added in each. Unless it's noted otherwise, the r²SCAN and rev-vdW-DF2 values are VASP's, shifted by our DFT code's difference from it on single points in r²SCAN. The HSE06 value comes from the same code and supercells as its levels, with no dispersion forces. The rev-vdW-DF2 value comes from single points in VASP on r²SCAN's structures and spins, at each charge within 0.5 eV of the lowest in r²SCAN. HSE06's and rev-vdW-DF2's formation energies haven't been checked against measurements. HSE06's value rests on elemental Mo, and a hybrid is poorly suited to a metal with partly filled d bands.", "r²SCAN": {"program": "VASP, shifted towards our DFT code", "charge": 0, "energy_eV": 3.95}, "HSE06": {"program": "our DFT code", "charge": 0, "energy_eV": 3.91, "by_charge_with_fermi_level_at_valence_band_top_eV": {"+1": 3.57, "0": 3.91}}, "rev-vdW-DF2": {"program": "VASP, shifted towards our DFT code", "charge": 0, "energy_eV": 3.81}, "agreement": {"on_the_sign": "they agree", "spread_eV": 0.14, "spread_as_percent_of_the_mean_size": 4}}, "explaining_quantities": {"about": "These are for the first supercell, and the charges that came out stable, except those whose energy is only an estimate. Each functional relaxes from the last one's structure, and stops once it's predicted to gain under 8 meV more (16 in r²SCAN, after its first step), so distances may be a few hundredths of an Å off its own minimum, or still the last one's. One k-point can split bonds that should be equal, by as much as 6% for a soft centre in a narrow gap, and so a splitting of that size doesn't show a real distortion. A guest's move off its site may be false too. Orbitals are Kohn–Sham ones at the supercell's one k-point, which misses the band edges, and count from that functional's own valence-band top with no correction for the cell's charge, so they aren't transition levels. The nearest atoms needn't all be bonded.", "host_band_edges_on_r²SCAN's_structure_with_the_mean_potentials_aligned": {"r²SCAN": {"valence_band_top_eV": 0.0, "conduction_band_bottom_eV": 0.39}, "HSE06": {"valence_band_top_eV": -0.14, "conduction_band_bottom_eV": 0.62}}, "host_static_permittivity_in_r²SCAN_principal_values": [17.6, 17.6, 17.6], "r²SCAN": {"moments_and_shares": "within VASP's atomic spheres", "by_charge": {"+1": {"nearest_atoms_Å": {"Ge": [2.46, 2.47, 2.62, 2.64, 2.87, 2.88, 2.88, 2.88, 2.88, 2.92]}, "largest_move_of_a_host_atom_Å": 0.16, "the_cell's_moment_μB": 1, "moment_on_the_guest_μB": 0.55, "highest_filled_orbital": {"eV": 0.0, "percent_on_the_guest": 30}, "lowest_empty_orbital": {"eV": 0.51, "percent_on_the_guest": 46}}, "0": {"is_settled": false, "nearest_atoms_Å": {"Ge": [2.46, 2.48, 2.59, 2.62, 2.85, 2.85, 2.86, 2.86, 2.86, 2.97]}, "largest_move_of_a_host_atom_Å": 0.12, "the_cell's_moment_μB": 0, "highest_filled_orbital": {"eV": 0.25, "percent_on_the_guest": 42}, "lowest_empty_orbital": {"eV": 0.85, "percent_on_the_guest": 40}}}}, "HSE06": {"moments_and_shares": "Hirshfeld's and Voronoi's, in our DFT code", "by_charge": {"+1": {"nearest_atoms_Å": {"Ge": [2.47, 2.47, 2.63, 2.65, 2.86, 2.87, 2.87, 2.87, 2.87, 2.9]}, "largest_move_of_a_host_atom_Å": 0.17, "the_cell's_moment_μB": 1, "moment_on_the_guest_μB": 0.58, "highest_filled_orbital": {"eV": -0.09, "percent_on_the_guest": 18}, "lowest_empty_orbital": {"eV": 0.88, "percent_on_the_guest": 30}}, "0": {"nearest_atoms_Å": {"Ge": [2.46, 2.48, 2.59, 2.62, 2.85, 2.85, 2.85, 2.86, 2.86, 2.95]}, "largest_move_of_a_host_atom_Å": 0.12, "the_cell's_moment_μB": 0, "highest_filled_orbital": {"eV": 0.2, "percent_on_the_guest": 28}, "lowest_empty_orbital": {"eV": 1.27, "percent_on_the_guest": 21}}}}, "DD-RSH-CAM": {"moments_and_shares": "Hirshfeld's and Voronoi's, in our DFT code", "by_charge": {"+1": {"nearest_atoms_Å": {"Ge": [2.47, 2.47, 2.63, 2.65, 2.86, 2.86, 2.86, 2.87, 2.87, 2.9]}, "largest_move_of_a_host_atom_Å": 0.17, "the_cell's_moment_μB": 1, "moment_on_the_guest_μB": 0.6, "highest_filled_orbital": {"eV": -0.11, "percent_on_the_guest": 14}, "lowest_empty_orbital": {"eV": 0.78, "percent_on_the_guest": 27}}, "0": {"nearest_atoms_Å": {"Ge": [2.47, 2.49, 2.59, 2.62, 2.84, 2.84, 2.85, 2.85, 2.85, 2.94]}, "largest_move_of_a_host_atom_Å": 0.12, "the_cell's_moment_μB": 0, "highest_filled_orbital": {"eV": 0.15, "percent_on_the_guest": 26}, "lowest_empty_orbital": {"eV": 1.16, "percent_on_the_guest": 22}}}}}, "structure": {"host": {"relaxed_in": "r²SCAN", "relaxed_by": "our DFT code", "origin_choice": 2, "cell": {"a": 5.676}, "sites": [["Ge", "8a", 0.125, 0.125, 0.125]], "starting_structure": "a measured one from the Crystallography Open Database"}, "defect_in_r²SCAN": {"supercell_vectors_Å": [[8.515, -8.515, 0.0], [8.515, 0.0, 8.515], [0.0, -8.515, 8.515]], "the_16_nearest_atoms_from_the_guest_by_charge_Å": {"+1": [["Ge", 1.42, 1.41, -1.43], ["Ge", -1.41, -1.42, -1.44], ["Ge", 1.52, -1.51, 1.51], ["Ge", -1.52, 1.54, 1.52], ["Ge", -2.87, 0.08, 0.06], ["Ge", -0.01, 0.01, 2.87], ["Ge", 0.07, -2.88, 0.04], ["Ge", -0.06, 2.88, 0.05], ["Ge", 2.88, -0.06, 0.05], ["Ge", 0.0, 0.0, -2.92], ["Ge", -1.42, -4.24, 1.46], ["Ge", -4.25, -1.41, 1.45], ["Ge", -4.25, 1.46, -1.39], ["Ge", 1.46, -4.26, -1.4], ["Ge", -1.45, 4.26, -1.39], ["Ge", 1.44, -1.44, -4.25]], "0, not settled": [["Ge", 1.44, 1.42, -1.4], ["Ge", -1.45, -1.44, -1.41], ["Ge", -1.45, 1.46, 1.56], ["Ge", 1.48, -1.48, 1.57], ["Ge", -0.05, 2.85, 0.05], ["Ge", 0.06, -2.85, 0.05], ["Ge", -2.86, 0.06, 0.05], ["Ge", 0.0, -0.01, -2.86], ["Ge", 2.86, -0.06, 0.07], ["Ge", 0.03, -0.02, 2.97], ["Ge", -1.43, 1.43, -4.21], ["Ge", 1.44, -1.44, -4.21], ["Ge", -1.44, 4.24, -1.36], ["Ge", 1.45, -4.26, -1.36], ["Ge", -4.25, 1.44, -1.37], ["Ge", 4.25, -1.46, -1.35]]}}}, "notes": {"on all the methods": ["Charges from +4 to −2 were calculated, in a supercell of 54 atoms whose images lie 12.0 Å apart. There, at one mean-value k-point, away from Γ, VASP relaxed 51 defect structures with PBEsol, and then, with r²SCAN, the best at each charge that the defect held. A relaxation stops, often at its first step in the second functional, once it is predicted to gain under 4 meV more in the first or 8 meV in the second (16 after its first step), and that gain is counted. One that runs out of steps may have up to 50 meV left. The size correction (after Kumagai and Oba) uses a static permittivity of 17.6. Across a direct gap of only 0.35 eV that permittivity may be too large, and so the correction too small. Of the structures in PBEsol, 32 began from random places, at charges of +2, +1, 0 and −1. Where PBEsol left other forms near the best there, the lowest few were relaxed in r²SCAN too. That stage found no clearly lower state that is counted. Since the first supercell's size can decide between close structures, one more of them, at a charge of 0, was relaxed in r²SCAN in a larger one too. No clearly lower state came of that.", "Only its likeliest places and some random ones were calculated, so a lower one may have been missed.", "A guest that takes a host atom's site, and leaves that atom between the others, can count as this defect too, but the search often misses such forms. The values aren't compared with those of the two as separate defects, which may cost less.", "Only the nearest neighbours are listed, so longer bonds may be left out.", "Every value leaves out spin–orbit coupling, which in r²SCAN narrows the host's gap by 0.09 eV (26%).", "The host was relaxed with its symmetry kept. On a coarser k-mesh that both codes took, VASP's gap with the supercell's PAW files differs from our DFT code's in HSE06 by −0.033 eV (−4.3%), and in DD-RSH-CAM by −0.028 eV (−4.0%).", "DD-RSH-CAM's share of exact exchange comes from the electronic permittivity in r²SCAN, and wasn't made self-consistent. Fitted to the screening in the random-phase approximation on r²SCAN's bands, its inverse range is 1.20 Å⁻¹.", "On r²SCAN's lattice Ge's conduction-band bottom lies at Γ in r²SCAN, and in HSE06 the valleys at Γ and L are level to within 0.01 eV. A shallow donor's estimate takes the mass at Γ, which is much lighter, so it is too shallow.", "The search can still miss a lower structure. In 91 settled defects of a random sample, twelve further random starting structures at each charge that they held lowered the least energy at some Fermi level by over 0.1 eV in 11, in r²SCAN's first supercell. The median of those falls was 0.4 eV (17% of the gap), and the largest 1.9 eV. Counting unstable charges too, 27 of 424 states fell by over 0.1 eV. This record's values include no such further random structures.", "To scale any error here, 0.1 eV is 13% of this crystal's gap in HSE06. The tests and other runs of ours that the methods' notes cite mostly used earlier builds of the programs."], "on r²SCAN": ["Aligned by the mean electrostatic potential, HSE06's valence-band top lies 0.14 eV below r²SCAN's, and its conduction-band bottom 0.23 eV above r²SCAN's, whose gap is 0.39 eV with the supercell's settings. Unless it is said below, a deep level stays put while those edges move, so its depth changes by that edge's shift.", "With r²SCAN, VASP also relaxed the states that are stable or nearly so in a larger supercell, of 128 atoms whose images lie 16.1 Å apart, and corrected them likewise. That changed their energies by +0.16 eV at +2, +0.15 eV at +1, +0.05 eV at 0 and +0.03 eV at −1. In that cell they and the perfect crystal were last relaxed with four k-points in place of one, which by itself changed their energies by up to 0.08 eV, except that a state with a trapped or a widely spread carrier kept one, and takes that change from a state without it. But at −1 the run with four can't be used, as it didn't finish, moved the far atoms too or brought one of the defect's levels into a band. So the energy there is less sure, and takes that change from the nearest charge that has its own. The results include those changes, while the structures and the relaxation that follows a capture are the first cell's. Any other charge takes the change of the nearest one that was repeated. Counting from the valence-band top, the first cell alone gave (+1/0) at 0.42 eV. A still larger cell might move (+1/0) by up to as much again, either way.", "Where one more hole or electron leaves the structure and the other spins much as they were, the number of such carriers that are taken to move with their band edge grows by at most one, and beyond the stable charges it doesn't fall. ", "No negative state was found to be stable in the gap (though the crossing (0/−1) lies only 0.21 eV inside the conduction band).", "At a charge of +1, with one unpaired electron and 63% of the atoms' spin on one Mo, it has 10 Ge at 2.46 to 2.92 Å. At a charge of 0, it has 10 Ge at 2.46 to 2.97 Å.", "From its element at 0 K, whatever else that would form, it costs 0.43 eV less.", "At a charge of +1 the defect can capture an electron from the conduction-band bottom, which frees 0.43 eV. The atoms then move, by 1.8 amu^½ Å in mass-weighted distance, and give 0.08 eV to phonons, so the emission peaks at 0.35 eV. By the forces that set off that motion, the phonons' mean energy is 21 meV, and so the Huang–Rhys factor is 3.8. That makes the band 0.10 eV wide at half its height in the cold, and 0.16 eV at 300 K. The two states' parabolas cross 0.38 eV up, which is the classical barrier to capture without light. Any error in HSE06's gap passes into these energies. Stiff modes rule the phonons' mean energy, so the Huang–Rhys factor is a lower bound. This isn't the light of a transition within Mo's own d or f shells, which wasn't calculated. In our tests of an earlier version of this method in GaN, emission peaks were 0.15 to 0.9 eV too low, or 4 to 26% of its gap.", "Where Mo has a partly filled d or f shell, its levels are less sure, since r²SCAN misplaces such a shell. The spin isn't settled, since in the first supercell, with two unpaired electrons the charge of 0 lies only about 0.14 eV higher than with none.", "These numbers aren't settled, and are only for information. With the Fermi level at the valence-band top, the formation energy came out at 4.19 eV at a charge of +2.", "At a charge of +3, where it isn't stable, the last carriers may be the band's own, which only so small a cell holds near the defect.", "The chemical potentials rest on energies at 0 K in r²SCAN, by our DFT code, of the elements, the host and any competing phases, each relaxed within its symmetry and searched for lower magnetic states in small cells. Those phases were picked from lists of known and predicted crystals by earlier calculations and learned potentials' estimates, so one may have been missed. Unmeasured cells that seem to be only the host with a little of the guest weren't counted."], "on HSE06": ["Our DFT code then relaxed the perfect cell and ten of the defect's structures in HSE06, on the same lattice. The perfect cell's atoms hardly moved. The valence-band top is the perfect cell's highest level, moved by HSE06's step from its k-point to the true top, and the gap of 0.8 eV is HSE06's by our DFT code.", "At each structure's end our DFT code searched for a lower electronic state, with the net spin free. The atoms were held in that search, so it can miss a state that is lower only once they have moved. For the states that count it found none more than 0.03 eV lower.", "With r²SCAN, VASP also relaxed the states that are stable or nearly so in a larger supercell, of 128 atoms whose images lie 16.1 Å apart, and corrected them likewise. That changed their energies by +0.16 eV at +2, +0.15 eV at +1, +0.05 eV at 0 and +0.03 eV at −1. In that cell they and the perfect crystal were last relaxed with four k-points in place of one, which by itself changed their energies by up to 0.08 eV, except that a state with a trapped or a widely spread carrier kept one, and takes that change from a state without it. But at −1 the run with four can't be used, as it didn't finish, moved the far atoms too or brought one of the defect's levels into a band. So the energy there is less sure, and takes that change from the nearest charge that has its own. HSE06 wasn't run in that cell, and its energies at those charges are given the same changes. A still larger cell might move a level by up to as much again, either way. Any other charge takes the change of the nearest one that was repeated.", "As the Fermi level rises through the gap, the defect's charge goes from +1 to 0. (+1/0) lies 0.34 eV above the valence-band top and 0.41 eV below the conduction-band bottom. No negative state was found to be stable in the gap (though the crossing (0/−1) lies only 0.32 eV inside the conduction band).", "Counting from the valence-band top, the study from r²SCAN's energies, in the same gap, has (+1/0) at 0.32 eV.", "At a charge of +1, with one unpaired electron and 57% of the atoms' spin on one Mo, it has 10 Ge at 2.47 to 2.90 Å. At a charge of 0, it has 10 Ge at 2.46 to 2.95 Å.", "The defect's own relaxation in HSE06 gained 0.01 eV at +3, 0.00 eV at +2, 0.01 eV at +1, 0.01 eV at 0, 0.01 eV at −1 and 0.01 eV at −2.", "At a charge of +1 the defect can capture an electron from the conduction-band bottom, which frees 0.41 eV. The atoms then move, by 1.8 amu^½ Å in mass-weighted distance, and give 0.08 eV to phonons, so the emission peaks at 0.34 eV. They relax too little within the cell for the phonons' energy to be told from noise, but by a classical estimate the band is 0.15 eV wide at half its height at 300 K. As it came, that energy is 21 meV, for a Huang–Rhys factor of 3.7, which is only for information. The two states' parabolas cross 0.36 eV up, which is the classical barrier to capture without light. Any error in HSE06's gap passes into these energies. This isn't the light of a transition within Mo's own d or f shells, which wasn't calculated. With so little relaxation the barrier can't be told from noise either. This hybrid's light, as it's calculated here, wasn't checked against measurement.", "Where Mo has a partly filled d or f shell, its levels are less sure, since its starting structures and spins come from semilocal functionals, and a hybrid too can misplace such a shell."], "on DD-RSH-CAM": ["Our DFT code then relaxed the perfect cell and ten of the defect's structures in DD-RSH-CAM, on the same lattice. The perfect cell's atoms hardly moved. The valence-band top is the perfect cell's highest level, moved by DD-RSH-CAM's step from its k-point to the true top, and the gap of 0.7 eV is DD-RSH-CAM's by our DFT code. DD-RSH-CAM's share of exact exchange falls from 100% at short range to 6% at long range, which is the inverse of the crystal's electronic permittivity, and is half way between at 0.4 Å.", "At each structure's end our DFT code searched for a lower electronic state, with the net spin free. The atoms were held in that search, so it can miss a state that is lower only once they have moved. For the states that count it found none more than 0.03 eV lower.", "With r²SCAN, VASP also relaxed the states that are stable or nearly so in a larger supercell, of 128 atoms whose images lie 16.1 Å apart, and corrected them likewise. That changed their energies by +0.16 eV at +2, +0.15 eV at +1, +0.05 eV at 0 and +0.03 eV at −1. In that cell they and the perfect crystal were last relaxed with four k-points in place of one, which by itself changed their energies by up to 0.08 eV, except that a state with a trapped or a widely spread carrier kept one, and takes that change from a state without it. But at −1 the run with four can't be used, as it didn't finish, moved the far atoms too or brought one of the defect's levels into a band. So the energy there is less sure, and takes that change from the nearest charge that has its own. DD-RSH-CAM wasn't run in that cell, and its energies at those charges are given the same changes. A still larger cell might move a level by up to as much again, either way. Any other charge takes the change of the nearest one that was repeated.", "As the Fermi level rises through the gap, the defect's charge goes from +1 to 0. (+1/0) lies 0.27 eV above the valence-band top and 0.44 eV below the conduction-band bottom. No negative state was found to be stable in the gap (though the crossing (0/−1) lies only 0.25 eV inside the conduction band).", "Counting from the valence-band top, the study from r²SCAN's energies, in HSE06's gap of 0.8 eV, has (+1/0) at 0.32 eV. That puts (+1/0) 0.43 eV below HSE06's conduction-band bottom.", "At a charge of +1, with one unpaired electron and 59% of the atoms' spin on one Mo, it has 10 Ge at 2.47 to 2.90 Å. At a charge of 0, it has 10 Ge at 2.47 to 2.94 Å.", "The defect's own relaxation in DD-RSH-CAM gained 0.01 eV at +3, 0.01 eV at +2, 0.01 eV at +1, 0.01 eV at 0, 0.01 eV at −1 and 0.01 eV at −2.", "At a charge of +1 the defect can capture an electron from the conduction-band bottom, which frees 0.44 eV. The atoms then move, by 1.8 amu^½ Å in mass-weighted distance, and give 0.08 eV to phonons, so the emission peaks at 0.36 eV. By the forces that set off that motion, the phonons' mean energy is 21 meV, and so the Huang–Rhys factor is 3.9. That makes the band 0.10 eV wide at half its height in the cold, and 0.16 eV at 300 K. The two states' parabolas cross 0.41 eV up, which is the classical barrier to capture without light. Any error in DD-RSH-CAM's gap passes into these energies. Stiff modes rule the phonons' mean energy, so the Huang–Rhys factor is a lower bound. This isn't the light of a transition within Mo's own d or f shells, which wasn't calculated. This hybrid's light, as it's calculated here, wasn't checked against measurement.", "Where Mo has a partly filled d or f shell, its levels are less sure, since its starting structures and spins come from semilocal functionals, and a hybrid too can misplace such a shell."]}, "run_times": ["HSE06 single point, with a search for lower states, in our DFT code, 2 runs (54 to 55 atoms): 112 to 136 s each on 8 vCPUs (AMD EPYC).", "HSE06 relaxation, with a search for lower states, in our DFT code, 11 runs (54 to 55 atoms): 59 to 1,209 s each on 8 vCPUs (AMD EPYC, Intel Xeon).", "HSE06 band edges of the host in our DFT code (2 atoms): 6 s on 16 vCPUs (AMD EPYC).", "DD-RSH-CAM single point, with a search for lower states, in our DFT code (54 atoms): 165 s on 8 vCPUs (AMD EPYC).", "DD-RSH-CAM relaxation, with a search for lower states, in our DFT code, 11 runs (54 to 55 atoms): 87 to 1,557 s each on 8 vCPUs (AMD EPYC).", "DD-RSH-CAM band edges of the host in our DFT code (2 atoms): 5 s on 16 vCPUs (AMD EPYC).", "DD-RSH-CAM single point, with a search for lower states, in our DFT code (55 atoms): 23 s on one H200.", "HSE06 single point of a reference in our DFT code (1 atoms): 11 s on 8 vCPUs (AMD EPYC).", "r²SCAN single point, with a search for lower states, in our DFT code, 3 runs (54 to 55 atoms): 52 to 223 s each on 8 vCPUs (AMD EPYC).", "r²SCAN single point of a reference in our DFT code (1 atoms): 4 s on 8 vCPUs (AMD EPYC).", "G₀W₀ of the host in our DFT code (2 atoms): 4 s on 32 vCPUs (AMD EPYC).", "G₀W₀ of a doped supercell in our DFT code (55 atoms): 108 s on 16 vCPUs (AMD EPYC)."]}